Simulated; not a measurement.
{"formula": "C6H16N6O6", "space_group": "P2_1/c", "property": "relaxed structure and formation energy", "method": {"name": "r²SCAN+rVV10", "program": "dft", "known_error": "On molecular and organic crystals with hydrogen in our tests, none with a Hubbard U, it put 14 formation energies 0.1 eV per atom below their measured enthalpies, and made volumes 5% too small, on average. Its competing phases and elements may have used any of our builds. Put on one zero, their energies agreed within 0.13 meV per atom in nine of ten, but about one magnetic run in fifty ended in another state."}, "notes": ["The hull is built from a list of measured and predicted phases of these elements, in the same method. Most of those were relaxed by a learned potential and then loosely by DFT, which in a few left the potential's cell as it was.", "The formation energy leaves out zero-point energy, which matters with so much hydrogen, and in our tests those of compounds rich in N–H bonds lay 0.06 to 0.19 eV per atom below their measured enthalpies.", "The cohesive energy is relative to free atoms, and not to free molecules.", "An organic compound can lie far above the hull and still keep, since its bonds change only over high barriers.", "The groups are judged by their atoms' distances, and leave out bonds to metals.", "A label such as C1 counts that element's sites, in the structure's order.", "The formation energy is relative to graphite, H₂ molecules, O₂ molecules and N₂ molecules.", "Our list of phases has no other structure of this formula, so none was compared.", "In a crystal of molecules, the gap in r²SCAN+rVV10 was typically 35 to 45% narrower than by G₀W₀ in our tests."], "caution": "Some of these results are doubtful; see the notes after them.", "values": {"formation_energy_eV_per_atom": -0.57, "energy_above_hull_meV_per_atom": 105, "cohesive_energy_eV_per_atom": 4.38, "band_gap_eV": 3.27, "gap_is_direct": true, "least_direct_gap_eV": 3.27, "density_g_per_cm3": 1.59, "volume_Å3_per_atom": 8.23, "magnetic_order": "none", "covalent_groups_of_non_metals_per_formula_unit": {"C4O4": 1, "CH6N3": 2, "H2O": 2}, "dimensions_of_bonding": 0, "is_polar": false, "nearest_neighbours_Å": {"H–O": 0.98, "H–N": 1.01, "C–O": 1.25, "C–N": 1.32}, "neighbours": {"C1 and C2": "1 O at 1.25 Å and 2 C at 1.47 Å", "C3": "3 N (1 at 1.32, 1 at 1.33 and 1 at 1.34 Å)", "H1, H5, H6 and H7": "1 N at 1.02 Å, facing 1 O at 1.78 to 1.92 Å (N–H···O 159 to 176°)", "H2 and H3": "1 N at 1.01 Å, facing 1 O at 2.06 to 2.15 Å (N–H···O 154 to 155°)", "H4 and H8": "1 O at 0.98 Å, facing 1 O at 1.71 to 1.74 Å (O–H···O 170 to 171°)", "O1 and O2": "1 C at 1.25 Å", "O3": "2 H at 0.98 Å (104° apart)", "N1, N2 and N3": "2 H at 1.01 to 1.02 Å (117 to 119° apart) and 1 C at 1.32 to 1.34 Å"}, "lowest_mixture_of_other_formulas": [{"formula": "NH4CH2O2N", "space_group": "Ibam", "share_of_atoms": 0.728, "formation_energy_eV_per_atom": -0.731, "structure_is_from": "the Materials Project"}, {"formula": "NH4HCO3", "space_group": "Pccn", "share_of_atoms": 0.147, "formation_energy_eV_per_atom": -0.965, "structure_is_from": "the Materials Project"}, {"formula": "C", "share_of_atoms": 0.096}, {"formula": "N2", "space_group": "P4_2/mnm", "share_of_atoms": 0.029, "formation_energy_eV_per_atom": -0.047, "structure_is_from": "the Materials Project"}], "energy_above_that_mixture_meV_per_atom": 105}, "measured": ["Measured at an unlisted temperature: a = 3.791 Å, b = 17.713 Å, c = 9.190 Å and β = 100.69° (Kolev et al., Zeitschrift für Kristallographie - New Crystal Structures 212, 414, 1997; COD 8104162). The relaxed volume is 7.7% smaller. In the measured cell, the relaxed fractional coordinates put every atom but H within 0.10 Å of its measured place, and every H within 0.21 Å. A measured place of H is often rough, above all where it was found with X-rays, which hardly see H and put it too near the atom that it is bonded to.", "Measured: volume 8.92 Å³/atom (diffraction)."], "structure": {"cell": {"a": 3.535, "b": 17.622, "c": 9.085, "beta": 98.59}, "sites": [["C", "4e", 0.0574, 0.0575, 0.0122], ["C", "4e", 0.1244, 0.5088, 0.61], ["C", "4e", 0.2709, 0.662, 0.0843], ["H", "4e", 0.05, 0.1901, 0.6139], ["H", "4e", 0.0975, 0.7336, 0.5037], ["H", "4e", 0.1893, 0.5695, 0.9488], ["H", "4e", 0.2766, 0.1503, 0.8608], ["H", "4e", 0.4212, 0.5518, 0.129], ["H", "4e", 0.4262, 0.1536, 0.2036], ["H", "4e", 0.4462, 0.7447, 0.2325], ["H", "4e", 0.5185, 0.1095, 0.7551], ["O", "4e", 0.135, 0.1267, 0.0272], ["O", "4e", 0.2803, 0.5192, 0.7417], ["O", "4e", 0.383, 0.1573, 0.7676], ["N", "4e", 0.1136, 0.7105, 0.9803], ["N", "4e", 0.2678, 0.5876, 0.0546], ["N", "4e", 0.4241, 0.6875, 0.217]], "relaxed_in": "r²SCAN+rVV10", "before_relaxation": {"source": "a measured one from the Crystallography Open Database", "space_group": "P2_1/c", "cell": {"a": 3.791, "b": 17.713, "c": 9.19, "beta": 100.69}, "sites": [["C", "4e", 0.0531, 0.0569, 0.0109], ["C", "4e", 0.1267, 0.5083, 0.6085], ["C", "4e", 0.288, 0.6622, 0.0876], ["H", "4e", 0.0198, 0.1888, 0.5966], ["H", "4e", 0.1203, 0.7442, 0.503], ["H", "4e", 0.1954, 0.5745, 0.9677], ["H", "4e", 0.2874, 0.15, 0.8417], ["H", "4e", 0.4028, 0.5571, 0.1282], ["H", "4e", 0.4235, 0.1575, 0.2142], ["H", "4e", 0.4637, 0.7385, 0.2256], ["H", "4e", 0.4856, 0.1091, 0.7566], ["O", "4e", 0.1235, 0.1261, 0.0237], ["O", "4e", 0.2845, 0.518, 0.7404], ["O", "4e", 0.3655, 0.1555, 0.7633], ["N", "4e", 0.1252, 0.7103, 0.986], ["N", "4e", 0.2873, 0.5894, 0.0573], ["N", "4e", 0.4485, 0.6875, 0.2182]]}}, "notes_on_the_results": {"notes": ["DFT reaches this structure both by itself and after a learned potential has taken the relaxation's first steps. No distortion of lower symmetry was looked for, except any that an order of spins or orbitals brings, so the crystal may be unstable against one.", "Its volume ends 8% smaller and its cell's a ends 7% shorter than in the measured structure from which it began. The calculation leaves out thermal and zero-point expansion.", "The strongest bonds, judged by their lengths, form separate CH₆N₃, C₄O₄ and H₂O groups, and the shortest contact between those is H–O at 1.71 Å. Between atoms other than H it is O–O at 2.69 Å.", "The relaxed crystal is itself among the listed phases, one from the Materials Project, and the Materials Project or the COD lists a sample in its space group.", "No moments survive from a start with parallel spins.", "The band gap is direct, at the zone-boundary point k = (0.5, 0.5, −0.5). The valence bands are as high at the zone-boundary point k = (0.5, 0, −0.5), to within 0.01 eV. The conduction bands are as low at the zone-boundary point k = (0.5, 0, 0), to within 0.01 eV. Here k is in the reciprocal axes of the conventional cell."]}, "run_times": {"relaxation_and_ground_state": ["The learned potential PET-MAD, first guess at the structure, which DFT may not use (68 atoms): 30 s on 4 vCPUs (AMD EPYC).", "r²SCAN+rVV10 single point, 2 runs (68 atoms, 20 k-points, spin-polarised): 13 to 18 s each on 16 vCPUs (AMD EPYC).", "r²SCAN+rVV10 relaxation, 5 runs (68 atoms): from 11 s (20 k-points, 2 steps) to 43 s (88 k-points, 2 steps) on 16 vCPUs, summing to 1.7 min.", "r²SCAN+rVV10 single point with band energies, 2 runs (68 atoms, 20 k-points): 13 s (bands at 18 k-points) and 20 s (bands at 42 k-points) on 16 vCPUs (AMD EPYC).", "Together these used 47 vCPU-minutes."]}}